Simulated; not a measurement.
{"formula": "CrRuGa", "space_group": "I4mm", "property": "Mössbauer parameters", "of": {"nucleus": "99Ru"}, "method": {"name": "r²SCAN", "program": "dft", "known_error": "In our tests its isomer shifts missed 11 measured ones by 0.06 mm/s on average, of a range of 1.9."}, "notes": ["The parameters are for atoms at rest. Velocities are for the γ ray of 89.4 keV. The coupling is eQVzz, for the excited level's tabulated quadrupole moment Q of +231 mb (Stone, IAEA, INDC(NDS)-0833, 2021).", "The hyperfine field rests on the calculated magnetic order, leaves out its orbital and dipolar parts, which can be as large, and isn't given as a value. In our tests on two oxides, with parallel spins, it was 0.9 and 2.9 times the measured one.", "The isomer shift is against Ru metal, from the density at the nucleus by a straight line that is fitted to the measured shifts of 11 sites. Four of those are complex ions, which we calculated in salts of our own choice. We haven't compared this nucleus's calculated couplings with measured ones.", "The gradients are those of the magnetic state, whose order, uneven filling of the orbitals or slight distortion can give a site a gradient or an asymmetry that the structure's symmetry forbids.", "The remaining notes are on the crystal's structure and ground state.", "r²SCAN puts the magnetic metals Cr, Fe and Co too low in energy beside many of their compounds, so one that has been made can seem unstable, most of all where that element is among its competing phases.", "r²SCAN can give a metal moments that are too large, or that the real one lacks, and can choose the wrong order.", "r²SCAN's large moments on Cr made several metals' volumes over 5% too large in our tests."], "structure": {"cell": {"a": 3.052, "c": 8.742}, "sites": [["Cr", "2a", 0, 0, 0], ["Ru", "2a", 0, 0, 0.3328], ["Ga", "2a", 0, 0, 0.6719]], "relaxed_in": "r²SCAN", "starting_structure": "a calculated one from the Alexandria database"}, "values": {"sites": {"Ru": {"isomer_shift_mm_per_s": -0.33, "quadrupole_coupling_mm_per_s": 0.11, "Vzz_1e21_V_per_m2": 1.41, "asymmetry": 0.46, "Vzz_axis": "at right angles to c", "contact_hyperfine_field_T": null}}}, "ground_state": {"method": "r²SCAN", "program": "dft", "energy_above_hull_meV_per_atom": 72, "magnetic_order": "antiferromagnetic"}, "notes_on_the_results": {"notes": ["At Ru the calculation gives a contact hyperfine field of size 12.2 T.", "By Löwdin's projections, Ru's d orbitals hold 7.45 electrons, and dxy + dx²−y² − (dxz + dyz)/2 − dz² is +0.03, with z along the axis of Vzz. These counts move charge from anions to cations, so they compare only between sites with like neighbours, and to about 0.03 electron. A positive imbalance makes Vzz more positive, but uneven p orbitals, which aren't counted, often outweigh it."]}, "run_times": {"this_property": ["r²SCAN single point with electric field gradients, 2 runs (6 atoms, spin-polarised): 65 s (2,304 k-points) and 2.1 min (4,800 k-points) on 16 vCPUs (Intel Xeon).", "r²SCAN single point (6 atoms, 1,024 k-points, spin-polarised): 88 s on 4 vCPUs (Intel Xeon).", "Together these used 57 vCPU-minutes."]}}